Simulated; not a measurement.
{"formula": "PbCuAsS3", "space_group": "Pmn2_1", "property": "the gap and the moments in a hybrid functional", "method": {"name": "a hybrid functional, starting from the crystal as relaxed in r²SCAN", "program": "dft", "settings": {"hybrid": "r2SCAN0"}, "run_in": "r²SCAN0", "as_run": ["The DFT code calculated the crystal as relaxed in r²SCAN, with no atom moved, in r²SCAN0, which has 25% exact exchange at every range, with the rest of exchange and correlation from r²SCAN."], "in_general": "Bands and any moments are made self-consistent in the hybrid from the ground state's magnetic order, with atoms held and without spin–orbit coupling. The less a crystal screens, the more exact exchange it needs. In our tests against 125 nonmagnetic solids' measured gaps, HSE06 was mostly nearer where PBE0 gave under 5 eV, which averaged 0.5 too wide. PBE0 was nearer above. Beyond 6.5 eV both fell short. The DFT code gives the levels and the moments, and our own scripts find the band edges among them.", "caveats": ["Spin–orbit coupling, which is left out, may narrow this gap. In our tests on 186 insulators with lead, pooled over methods from PBE and r²SCAN to hybrids and G₀W₀, it took 0.3 eV off the gap in the median, and up to 1.4."]}, "notes": ["The DFT code calculated the crystal as relaxed in r²SCAN, with no atom moved, in r²SCAN0, which has 25% exact exchange at every range, with the rest of exchange and correlation from r²SCAN."], "structure": {"cell": {"a": 7.615, "b": 8.148, "c": 8.954}, "sites": [["Pb", "2a", 0, 0.0485, 0], ["Pb", "2a", 0, 0.419, 0.308], ["Cu", "4b", 0.239, 0.226, 0.7304], ["As", "2a", 0, -0.0002, 0.4667], ["As", "2a", 0, 0.5671, 0.8814], ["S", "2a", 0, 0.2472, 0.5828], ["S", "2a", 0, 0.7177, 0.1], ["S", "4b", 0.2249, 0.0467, 0.3039], ["S", "4b", 0.2279, 0.3953, 0.9373]], "relaxed_in": "r²SCAN", "starting_structure": "a measured one from the Crystallography Open Database"}, "values": {"band_gap_by_r²SCAN0_in_eV": 2.57}, "notes_on_the_results": {"notes": ["Band gap (r²SCAN0): 2.57 eV, direct, at a point near k = (0, 0.1, 0). Spin–orbit coupling, which is left out, may narrow this gap. In our tests on 186 insulators with lead, pooled over methods from PBE and r²SCAN to hybrids and G₀W₀, it took 0.3 eV off the gap in the median, and up to 1.4. r²SCAN's own gap is 1.05 eV, and its least direct gap is 1.06 eV. Here k is in the reciprocal axes of the conventional cell."]}, "run_times": {"this_calculation": ["r²SCAN0 single point with band energies (24 atoms, 36 k-points, bands at 11 k-points): 7.9 min on 32 vCPUs (AMD EPYC)."]}}